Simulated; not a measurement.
{"title": "HF splitting its H–F bond over Al and NH, with H₂O as the proton's relay, on AlN(10-10), with one OH on each top Al and one H on each top N", "sort": "an etchant's dissociation", "process": "chemical etching, by neutral molecules or atoms in a vacuum, with no ions, light or solvent", "equation": "*Al + *NH + HF(g) + H₂O(g) → *Al–F + *NH–H + H₂O(g)", "notation": "A star marks an atom that is bound to the rest of the solid, a dot a dangling bond, and (g) one molecule or atom in the gas.", "surface": "AlN(10-10), with one OH on each top Al and one H on each top N.", "molecules": ["HF, hydrogen fluoride", "H₂O, water"], "series": [{"series": "A molecule parts over two of the surface's atoms (the proton's relay: H₂O; the surface: AlN(10-10), with one OH on each top Al and one H on each top N; the atoms to which its halves are drawn: Al and NH)", "what_changes": "the etchant", "here": "HF"}, {"series": "A molecule parts over two of the surface's atoms (the etchant: HF; the surface: AlN(10-10), with one OH on each top Al and one H on each top N; the atoms to which its halves are drawn: Al and NH)", "what_changes": "the proton's relay", "here": "H₂O"}, {"series": "A molecule parts over two of the surface's atoms (the etchant: HF; the proton's relay: H₂O; the atoms to which its halves are drawn: a cation and NH)", "what_changes": "the surface and its site", "here": "AlN(10-10), with one OH on each top Al and one H on each top N; Al and NH"}], "method": {"slab": "The slab was cut from the bulk crystal, with 4 bilayers and the same ending on its back. That and the lowest 2 bilayers are held. The best arrangements from annealing with the learned potential PET-MAD-S were at most 0.01 eV lower in DFT. For this record DFT relaxed all but the 66 held atoms of the slab's 132 (Al₄₈N₄₈H₂₄O₁₂), in a periodic cell of 10.56 by 9.95 Å at 118° (0.93 nm²) that is 27.5 Å high. The cell's sides and the held atoms' places were set beforehand, with our DFT code, another plane-wave PAW code.", "dft": "Plane-wave PAW DFT in VASP 6.6.1, with a cutoff of 500 eV, the Γ point alone, Gaussian smearing of 0.01 eV and a dipole correction. Each gas is one molecule in a box, at the same cutoff. The PAW datasets are VASP's Al, F_GW_new, H_GW, N_GW_new and O_GW_new, whose projectors are applied in real space on slabs. Structures were converged on r²SCAN+rVV10's own forces, to 0.03 eV/Å unless a doubt says otherwise, by our optimiser, in which a learned potential only chooses the next point. Each energy is then a single point from a fresh start, with its total moment held at a whole number. Where a closed shell on a slab had orbitals that polarise easily, or a narrow gap, a start with opposed moments was tried too, and a triplet if that won, if the gap was narrow or, in r²SCAN+rVV10, if one atom had filled and empty levels close together. A molecule with a small gap was tried at other total moments. Other methods began from r²SCAN+rVV10's moments, and on a slab kept an open shell's total. The lowest state is given, and that search can miss a lower one. The values in HSE06-D3(BJ), rev-vdW-DF2 and RPBE are such single points on r²SCAN+rVV10's structures, and not those methods' own minima or saddles. RPBE has no dispersion term, so can put a state that dispersion binds, as it does a large adsorbed molecule, far too high. Short launches in RPBE start each run, seed its spins, and print the charges of r²SCAN+rVV10's orbitals, which they then hold still. Their energies and forces, of which VASP can warn, aren't used. HSE06's exact exchange is on VASP's coarser grid (PRECFOCK = Fast), which by an estimate puts about 1% of such cases off by 0.02 to 0.05 eV, or over 10% of a small value.", "search": "Paths were searched with the potential PET-MAD (PET-MAD-S 1.6, learned from r²SCAN without spin), with D3(BJ) added. From 6 choices of reacting atoms it relaxed 240 poses with the bonds half made, tried to climb from 23 of them to saddles, and drove the bonds from 78 other starts, and found 0 paths. The choices were of these sorts: over two bonded atoms; over two atoms that aren't bonded. A path, or another reaction altogether, may exist. Beside those counts, a second search from 35 new starts, with another learned potential, offered DFT no further path. The lowest product was also sought by a second search, from new starts.", "zero_point_terms": "They are harmonic, from the vibrations of 17 atoms at and around the reacting bonds, with all the others held. DFT's are from central differences of 0.03 Å, which soften the turning of an X–H, so that a free H₂'s or HF's reads up to about 200i cm⁻¹. "}, "known_errors": ["This sort of step hasn't been checked against measurements. Where 17 saddles from the same search were set against experiments, mostly for small molecules on silicon and metals, r²SCAN+rVV10's energy from the gas was off by 0.38 eV on average (70% of their mean size), and too low in 16. These checks, and any counts of repeated searches, are from calculations in our DFT code, another code. The quickest 26 of 28 steps that were searched afresh in both codes had the same sort of outcome, though in one a search found only a part of the path. Their r²SCAN+rVV10 barriers and other energies differed by a mean 0.018 eV (under 2%), and by at most 0.05 eV but for two reaction energies (0.13 and 0.28 eV), whose searches probably found different products. The other 2 weren't compared.", "In a random 44 steps with a whole barrier, a harder search from another seed moved that by a mean 0.04 eV (3%), and lowered no highest saddle by over 0.05 eV, but in two it found only a barrier 0.3 or 0.5 eV (5 or 48%) higher. Of eight with a partial or stray path, it lowered one by 1.05 eV (75% of those barriers' mean). Of 11 with no barrier, it gave a saddle in one. ", "Energies are electronic ones, extrapolated to no smearing, with no zero-point, thermal or entropy terms and no spin–orbit coupling. They hold for this slab and coverage, and the slab's size wasn't varied for this case."], "doubts": ["Some of these results are doubtful; see the notes after them."], "reacting_bonds": {"mechanism_searched": "The molecule's F goes to Al. Its H goes to NH. The proton goes by way of H₂O, which takes it and gives up one of its own.", "where_the_product's_search_began": "over two atoms that aren't bonded", "bonds_to_form": ["Al85–F133", "O135–H134", "N93–H136"], "bonds_to_break": ["F133–H134", "O135–H136"]}, "outcome": "No path for this step was found, so the barrier is unknown. The search ended thus: “The search with the potential found no path.” The product is the lowest that a separate search with the potential found, relaxed by DFT.", "values": [{"quantity": "barrier", "definition": "No path was found.", "eV": null}, {"quantity": "reaction energy, with further reactions", "definition": "The energy of the products apart less that of the reactants apart. It's negative where the step releases energy. It isn't that of the equation as written, since other bonds have changed too (in the surface after the step, N93–H111 parted).", "eV": {"r²SCAN+rVV10": -0.92, "HSE06-D3(BJ)": -0.73, "rev-vdW-DF2": -0.79, "RPBE": -0.2}}], "states": {"about": "All of these are r²SCAN+rVV10's, unless a key names another method. An atom's number is its place in the cell, and a bonded neighbour is any atom within about 1.3 times the sum of the covalent radii, which at a saddle can be a mere contact. Stiff vibrations are the harmonic ones above 1300 cm⁻¹, of the atoms around the reacting bonds alone. A slab's gap and edges are those of the whole thin slab at its k-points, surface states and underside included, so they aren't the material's own. Where a molecule has no bound empty level, its LUMO is a state of its box. The dipole is the whole cell's, and is positive where its positive end is on top. Bader's charges are from VASP's smooth valence density, in basins that critic2 found, and in tests lay up to 0.23 e from those of our DFT code (about 6% of Si's, and 10% of H's). ", "in_order": [{"state": "the surface before the step", "is": "a minimum", "stiff_vibrations_per_cm": [3336, 3339, 3754], "bonded_neighbours_Å": {"Al85": "O97 1.74, N79 1.89, N81 1.89, N91 1.90", "N93": "H111 1.03, Al78 1.88, Al76 1.88, Al87 1.90"}, "bader_charges_e": {"Al85": 2.43, "N93": -2.08}, "gap_eV": {"r²SCAN+rVV10": 5.09, "HSE06-D3(BJ)": 5.85}, "band_edges_from_the_vacuum_eV": {"r²SCAN+rVV10": {"highest_filled": -6.95, "lowest_empty": -1.85}, "HSE06-D3(BJ)": {"highest_filled": -7.55, "lowest_empty": -1.69}}, "dipole_e_Å": -0.01}, {"state": "the first arriving gas", "is": "a molecule of HF", "lengths_Å": {"F133–H134": 0.92}, "stiff_vibrations_per_cm": [4055], "bonded_neighbours_Å": {"F133": "H134 0.92", "H134": "F133 0.92"}, "bader_charges_e": {"F133": -0.77, "H134": 0.77}, "homo_lumo_gap_eV": {"r²SCAN+rVV10": 9.72, "HSE06-D3(BJ)": 10.73}}, {"state": "the second arriving gas", "is": "a molecule of H₂O", "lengths_Å": {"O135–H136": 0.96}, "stiff_vibrations_per_cm": [1629, 3778, 3882], "bonded_neighbours_Å": {"O135": "H136 0.96, H137 0.96", "H136": "O135 0.96"}, "bader_charges_e": {"O135": -1.25, "H136": 0.62}, "homo_lumo_gap_eV": {"r²SCAN+rVV10": 7.19, "HSE06-D3(BJ)": 7.95}}, {"state": "the surface after the step", "is": "a minimum", "lengths_Å": {"Al85–F133": 2.08, "N93–H136": 1.02}, "stiff_vibrations_per_cm": [3349, 3405, 3547, 3830], "bonded_neighbours_Å": {"Al85": "O97 1.78, N91 1.91, N79 1.93, N81 1.99, F133 2.08", "N93": "H136 1.02, Al76 1.88, Al78 1.88, Al87 1.90", "F133": "Al90 1.87, Al85 2.08", "H136": "N93 1.02"}, "bader_charges_e": {"Al85": 2.45, "N93": -2.06, "F133": -0.9, "H136": 0.45}, "gap_eV": {"r²SCAN+rVV10": 4.91, "HSE06-D3(BJ)": 5.57}, "band_edges_from_the_vacuum_eV": {"r²SCAN+rVV10": {"highest_filled": -6.11, "lowest_empty": -1.2}, "HSE06-D3(BJ)": {"highest_filled": -6.71, "lowest_empty": -1.14}}, "dipole_e_Å": 0.42, "other_bonds_since_the_reactants": "Al90–F133, O103–H111 and H104–O107 formed, and N93–H111 and O103–H104 parted"}, {"state": "the leaving gas", "is": "a molecule of H₂O", "lengths_Å": {"O135–H134": 0.96}, "stiff_vibrations_per_cm": [1637, 3783, 3886], "bonded_neighbours_Å": {"H134": "O135 0.96", "O135": "H134 0.96, H137 0.96"}, "bader_charges_e": {"H134": 0.62, "O135": -1.24}, "homo_lumo_gap_eV": {"r²SCAN+rVV10": 7.19, "HSE06-D3(BJ)": 7.96}}]}, "structures": {"about": "Positions in Å of the reacting groups and the atoms that hold them, with the vacuum along +z. The minima and saddles are r²SCAN+rVV10's. The slab is periodic in its plane, so two bonded atoms may be printed a cell apart.", "the surface before the step": "Al76 -1.96 10.26 16.23; Al78 0.78 11.72 16.23; N79 -3.24 6.06 16.24; N81 -0.50 7.52 16.24; Al85 -2.14 7.29 17.16; Al87 0.60 8.75 17.16; Al90 -4.87 5.83 17.16; N91 -3.03 8.96 17.07; N93 -0.29 10.42 17.07; O97 -1.94 6.73 18.79; H111 -0.49 10.77 18.02", "the surface after the step": "Al76 -1.95 10.24 16.22; Al78 0.78 11.74 16.23; N79 -3.23 6.04 16.25; N81 -0.54 7.53 16.26; Al85 -2.19 7.27 17.32; Al87 0.61 8.75 17.14; Al90 -4.82 5.92 17.30; N91 -3.03 8.97 17.09; N93 -0.29 10.43 17.07; O97 -1.27 6.90 18.80; H111 -2.27 12.22 19.23; F133 -3.77 6.79 18.59; H136 -0.46 10.74 18.03"}, "notes_on_the_results": {"doubts": ["By the surface after the step, N93–H111 and O103–H104 parted too. The equation doesn't show that, and the energies include it."]}, "run_times": ["search for the step's paths with the learned potential PET-MAD and D3(BJ), 2 runs (137 atoms): 8,416 to 11,968 s each on 16 vCPUs (AMD EPYC, Intel Xeon).", "starts for a second search with the learned potential PET-MAD and D3(BJ), 2 runs (137 atoms): 319 to 344 s each on 8 vCPUs (AMD EPYC).", "searches for saddles and their ends with a learned potential, and not DFT, 2 runs (137 atoms): 161 to 205 s each on one shared H100.", "single points on a second search's paths with the learned potential PET-MAD and D3(BJ) (137 atoms): 215 s on 4 vCPUs (AMD EPYC).", "r²SCAN+rVV10 relaxation in VASP, with the learned potential PET-MAD choosing the steps, 9 runs (132 to 137 atoms): 218 to 570 s each on 32 vCPUs (AMD EPYC, Intel Xeon).", "r²SCAN+rVV10 single point in VASP, after a rough start in RPBE, 9 runs (132 to 137 atoms): 179 to 388 s each on 32 vCPUs (AMD EPYC, Intel Xeon).", "r²SCAN+rVV10 relaxation of a molecule in VASP, with the learned potential PET-MAD choosing the steps, 3 runs (2 to 3 atoms): 79 to 112 s each on 8 vCPUs (AMD EPYC).", "r²SCAN+rVV10 single point of a molecule in VASP, after a rough start in RPBE, 3 runs (2 to 3 atoms): 87 to 94 s each on 8 vCPUs (AMD EPYC).", "r²SCAN+rVV10 search for saddles and their ends in VASP, with the learned potential PET-MAD choosing the steps (137 atoms): 4,062 s on 32 vCPUs (AMD EPYC).", "search for the lowest product with the learned potential PET-MAD and D3(BJ), 2 runs (134 to 137 atoms): 381 to 434 s each on 16 vCPUs (Intel Xeon).", "first guesses at the step's saddles with the learned potential PET-MAD and D3(BJ) (134 atoms): 199 s on 16 vCPUs (Intel Xeon).", "relaxations with a learned potential, and not DFT (134 atoms): 61 s on one shared H100.", "checks of the proposed structures with the learned potential PET-MAD and D3(BJ) (134 atoms): 25 s on 8 vCPUs (Intel Xeon).", "rev-vdW-DF2 single point of a molecule in VASP, after a rough start in RPBE, 3 runs (2 to 3 atoms): 34 to 38 s each on 8 vCPUs (AMD EPYC, Intel Xeon).", "RPBE single point of a molecule in VASP, after a rough start in RPBE, 3 runs (2 to 3 atoms): 19 to 20 s each on 8 vCPUs (AMD EPYC, Intel Xeon).", "HSE06-D3(BJ) single point of a molecule in VASP, after a rough start in RPBE, 3 runs (2 to 3 atoms): 25 to 30 s each on 8 vCPUs (AMD EPYC, Intel Xeon).", "rev-vdW-DF2 single point in VASP, after a rough start in RPBE, 3 runs (132 to 137 atoms): 142 to 414 s each on 16 vCPUs (AMD EPYC).", "RPBE single point in VASP, after a rough start in RPBE, 3 runs (132 to 137 atoms): 91 to 127 s each on 16 vCPUs (AMD EPYC).", "HSE06-D3(BJ) single point in VASP, after a rough start in RPBE, 3 runs (132 to 137 atoms): 265 to 353 s each on 32 vCPUs (AMD EPYC, Intel Xeon).", "r²SCAN+rVV10 force constants by finite differences in VASP, 3 runs (132 to 137 atoms): 3,634 to 5,407 s each on 32 vCPUs (AMD EPYC).", "r²SCAN+rVV10 force constants by finite differences in VASP, 3 runs (2 to 3 atoms): 263 to 431 s each on 8 vCPUs (AMD EPYC, Intel Xeon)."]}